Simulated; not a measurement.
{"formula": "InAl4Se7", "space_group": "Pmn2_1", "property": "effective masses", "method": {"name": "r²SCAN+rVV10 without spin–orbit coupling or phonons, as the bare bands' conductivity masses, averaged over each edge's carriers at 300 K", "program": "The DFT code and BoltzTraP2 26.3.1"}, "notes": ["A carrier's mass is the harmonic mean over directions.", "The distance to the next band is the least at one k-point, among the states within 0.1 eV of the edge.", "Spin–orbit coupling on its heavy atoms can change the masses markedly.", "Spin–orbit coupling splits a degenerate valence top, and can make the holes' density-of-states mass lighter.", "The moments are held in their order, which a real crystal may have lost at 300 K. Another order, even of nearly the same energy, can halve or double a heavy mass.", "Values are capped at 50 mₑ. A heavier mass is only rough, and the interpolation's noise can make it far too light.", "The remaining notes are on the crystal's structure and ground state.", "r²SCAN+rVV10 can choose the wrong magnetic order, or give one to a crystal that really has none."], "caution": "Some of these results are doubtful; see the notes after them.", "structure": {"cell": {"a": 15.577, "b": 6.63, "c": 6.303}, "sites": [["In", "2a", 0, 0.0666, 0], ["Al", "4b", 0.1243, 0.3424, 0.4841], ["Al", "4b", 0.2443, 0.8205, 0.4924], ["Se", "2a", 0, 0.1411, 0.5685], ["Se", "4b", 0.1184, 0.6717, 0.6112], ["Se", "4b", 0.1244, 0.3386, 0.0997], ["Se", "4b", 0.2468, 0.8302, 0.1048]], "relaxed_in": "r²SCAN+rVV10", "starting_structure": "a calculated one from the Alexandria database"}, "values": {"electron_mass_mₑ": 8.0, "electron_masses_by_direction_mₑ": {"along a": 4.4, "along c": 13, "along b": 13}, "electron_density_of_states_mass_mₑ": 3.9, "effective_density_of_conduction_states_at_300_K_per_cm3": 1.9e+20, "distance_to_the_next_conduction_band_of_its_spin_eV": 0.0, "hole_mass_mₑ": 6.1, "hole_masses_by_direction_mₑ": {"along a": 3.1, "along c": 6.8, "along b": "over 50"}, "hole_density_of_states_mass_mₑ": 7.0, "effective_density_of_valence_states_at_300_K_per_cm3": 4.6e+20, "distance_to_the_next_valence_band_of_its_spin_eV": 0.0}, "ground_state": {"method": "r²SCAN+rVV10", "program": "dft", "energy_above_hull_meV_per_atom": 82, "magnetic_order": "antiferromagnetic"}, "notes_on_the_results": {"notes": ["Holes: 3.07 mₑ along a, 6.76 along c and 58 along b, with a harmonic mean of 6.11. Their density-of-states mass, with all bands and valleys, is 6.98 mₑ. Two bands of one spin meet at the edge, to within 5 meV.", "The magnetic cell is twice as large as the crystal's primitive cell. That folds the bands, so the next band can be the same one, brought from another wavevector.", "The remaining notes are on the crystal's structure and ground state.", "Where a spin is spread over several atoms, as here, the gap in r²SCAN+rVV10 was typically about half of HSE06's in our tests."], "on_the_method": {"known_error": "We have no test on magnets or on bands as narrow as its electrons' and holes', whose masses depend strongly on the functional, and whose real carriers often hop as small polarons."}}, "run_times": {"this_property": ["r²SCAN+rVV10 single point with band energies, 8 runs (48 atoms, 32 k-points, spin-polarised): from 49 s (bands at 1 k-point) to 12 min (bands at 160 k-points) on 16 vCPUs, summing to 49 min.", "BoltzTraP2, band interpolation and Boltzmann transport (48 atoms, 20 bands, 146 irreducible k-points): 4 s on 4 vCPUs (AMD EPYC).", "Together these used 13 vCPU-hours."]}}